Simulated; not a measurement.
{"material": "amorphous SiO₂/largely crystalline HfO₂ with an oxide layer of 50% Dy and 50% Ti", "family": "dipole layers between amorphous silica and largely crystalline hafnia", "design": {"dopant": "Dy", "codopant": "Ti", "share": 50}, "added_cations_1e14_per_cm2": {"Dy": 3.63, "Ti": 3.63}, "method": "Learned potentials made this structure. NEP89 quenched the two films, and PET-MAD relaxed them, and then, with every mass set to 25 u, melted the middle of the stack at 5000 K, held it at 3200 K for 4.5 ps, cooled it to 1400 K in 9 ps and then to 100 K, and relaxed it. r²SCAN in our DFT code at 500 eV (PAW, Γ point, dipole correction) then relaxed it for up to 12 steps, towards 0.12 eV/Å. Atoms tagged 0 stayed where the potentials put them, and those tagged 2 moved as one body. The undoped stacks' and crystalline oxides' values were calculated beforehand in our DFT code, with the same PAW files. A threshold shift is the vacuum step of a blank, which is the same stack with a layer of HfO₂, less this stack's. The learned potential is poor for open 4f shells, so it melted Y in place of Dy, and only the DFT relaxation tells the two apart. There Dy is trivalent, with its 4f electrons held in the core, so their levels are left out of the gap.", "check_against_measurements": "This method missed its check: for six elements, differences between mean shifts were 0.32 V off, where 0.25 was allowed and predicting no change gives 0.44. That supports a large change's direction, and not its size. The other quantities are unchecked. Measured with Dy alone, in other stacks: about −0.25 V from a 1 nm cap, of which an unknown share reached the interface (Van Elshocht et al., Journal of Vacuum Science and Technology B 27, 209, 2009). Measured with Ti alone, in other stacks: about +0.25 V for 1 nm of its oxide (Maeng et al., Applied Physics Letters 96, 082905, 2010).", "limits": "There is no silicon channel, gate metal or fixed charge, and the layer was put at the interface by hand. The potentials have no explicit long-range electrostatics. PET-MAD's energies favour large dipoles more than r²SCAN's do, so it probably exaggerates differences between layers. The slab's free faces can set its gap. The melt's height is fixed by an assumed volume for each oxide, which the added thickness mostly repeats.", "note": "This is one small glass. Its step scatters from glass to glass by 0.6 to 1.2 V, depending on the layer, so only the mean of many is a prediction. A state's shares are as our DFT code divides it among the atoms, and another division would give other shares.", "caution": "Some of these results are doubtful; see the notes after them.", "zero_of_the_shifts": "The blank only adds HfO₂ to HfO₂, which should shift nothing, yet its vacuum step lies 0.26 ± 0.05 V from that of the stack with no layer, for an unknown cause. So the zero of these shifts is unsure by about that much, and those from the blank were mostly more negative than the measured ones. This layer's mean shift is negative from the blank and positive from the stack with no layer, so the calculation doesn't show which way it moves a threshold.", "threshold_shift_of_all_cells_V": {"mean": -0.219, "standard_error": 0.068, "cells": 127, "mean_from_the_stack_with_no_layer": 0.053}, "r2SCAN": {"vacuum_step_hafnia_less_silica_eV": -0.867, "slab_gap_eV": 3.169, "highest_filled_state_shares": {"Si": 0.0, "O": 0.95, "Hf": 0.04, "Dy": 0.0, "Ti": 0.01}, "lowest_empty_state_shares": {"Si": 0.0, "O": 0.22, "Hf": 0.05, "Dy": 0.0, "Ti": 0.73}, "threshold_shift_V": -0.673, "largest_force_left_eV_per_angstrom": 0.099, "dopants": {"Dy": {"effective_coordination_number": 5.67, "oxygen_bond_angstrom": 2.29, "share_of_its_oxygens_on_Si": 0.1, "share_of_its_oxygens_on_Hf": 0.75}, "Ti": {"effective_coordination_number": 4.03, "oxygen_bond_angstrom": 1.862, "share_of_its_oxygens_on_Si": 0.0, "share_of_its_oxygens_on_Hf": 0.74}}, "Si_O_Si_bridges": 45, "oxygens_on_one_Si": 6, "O_O_bonds": 0}, "structure_from_the_learned_potentials": {"cell_angstrom": [10.5, 10.5, 30.0], "elements": "Si O Si O O O O Si Si Si O Si Si O O O O O Si O O O Si Si O O Si O O Si Si O Si O O O O O Si O O Si O O O O O Si Si O O O O Si Si O O O O O O Si Si O O O O Si O Si O O O Hf Hf O Hf Hf O Hf Hf O O O O O O O O O Hf Hf Hf O O O O O O O Hf Hf Hf Hf O O O O Hf O O O Hf O O Hf O O O O O Hf O O O O O Hf O O O O Hf O Hf Hf Hf Hf O O O O O Hf O O O Dy O Dy O Ti O O O Ti O Dy Ti O O O O Ti Dy O", "tags": "1111100100001101100111010101011000010011100001010010110000011100101110112221112112112111112221111212111212121111121222121121221211121111121112211111111111111111111111", "positions_angstrom": [[6.407, 7.071, 9.883], [10.154, 9.85, 12.729], [1.835, 6.212, 12.212], [3.239, 0.642, 12.234], [7.271, 0.405, 10.19], [4.228, 0.771, 6.351], [3.615, 0.023, 8.706], [0.125, 5.094, 9.972], [8.544, 1.323, 6.467], [1.654, 8.799, 6.972], [7.317, 7.693, 6.449], [6.32, 3.353, 6.504], [7.771, 7.436, 12.499], [7.064, 3.198, 10.34], [10.498, 6.438, 8.893], [7.153, 6.592, 11.244], [9.36, 4.147, 10.333], [3.289, 8.769, 6.802], [4.272, 9.977, 7.321], [6.239, 8.67, 10.057], [0.676, 1.608, 12.363], [9.364, 7.321, 12.634], [1.027, 1.058, 6.183], [5.695, 2.942, 9.573], [3.034, 5.487, 8.368], [4.922, 1.779, 10.431], [7.544, 6.204, 7.091], [1.41, 7.722, 12.705], [8.376, 9.32, 8.332], [4.708, 1.268, 11.958], [8.334, 3.323, 11.3], [3.107, 3.1, 7.478], [0.102, 6.146, 7.313], [7.594, 2.522, 5.919], [7.888, 10.376, 6.052], [8.768, 1.84, 11.88], [9.104, 5.886, 6.784], [1.35, 9.315, 8.513], [2.126, 1.694, 11.695], [9.808, 0.138, 10.273], [0.56, 5.654, 11.405], [2.081, 4.222, 8.013], [1.308, 1.248, 7.788], [0.946, 4.78, 7.005], [2.177, 1.953, 5.404], [2.801, 3.123, 12.031], [8.712, 1.345, 8.112], [6.653, 9.765, 11.147], [7.343, 9.203, 7.052], [6.665, 4.953, 6.511], [5.08, 2.265, 13.202], [1.139, 9.95, 5.924], [5.653, 10.474, 12.187], [3.848, 5.567, 9.775], [8.544, 0.18, 9.236], [5.803, 9.532, 7.443], [6.145, 2.661, 7.982], [0.892, 7.412, 6.663], [7.179, 6.339, 8.67], [7.913, 4.138, 12.619], [1.233, 4.014, 9.396], [9.939, 0.691, 11.828], [2.012, 0.276, 8.9], [4.918, 3.121, 5.666], [3.071, 5.973, 11.162], [10.025, 1.533, 5.822], [1.841, 1.163, 10.201], [10.483, 8.342, 13.258], [4.71, 4.202, 9.831], [3.613, 2.255, 6.177], [4.869, 6.767, 9.628], [7.584, 9.021, 12.225], [2.032, 9.7, 22.747], [9.038, 8.028, 23.877], [0.299, 5.592, 22.268], [0.491, 9.007, 20.111], [8.99, 2.646, 21.623], [9.36, 6.92, 16.089], [9.047, 4.602, 22.774], [2.663, 6.46, 16.961], [5.466, 7.912, 20.054], [7.288, 6.783, 24.005], [7.02, 6.915, 13.845], [7.399, 1.118, 21.469], [5.536, 1.636, 23.451], [5.555, 9.721, 18.975], [7.339, 6.294, 20.312], [2.519, 8.237, 17.935], [7.129, 3.236, 15.526], [1.992, 1.324, 19.779], [3.779, 0.3, 23.284], [7.28, 0.3, 23.295], [5.535, 8.036, 23.87], [5.917, 7.111, 18.196], [3.769, 3.667, 21.188], [7.498, 5.895, 16.273], [4.107, 5.106, 16.966], [3.79, 9.222, 24.587], [7.438, 0.855, 17.505], [9.038, 1.632, 23.467], [0.133, 0.483, 19.482], [3.617, 3.75, 13.78], [3.933, 0.386, 19.575], [3.799, 5.595, 22.267], [3.876, 6.458, 20.361], [2.037, 1.636, 23.449], [4.513, 2.496, 15.934], [2.027, 7.129, 22.07], [7.203, 0.275, 19.53], [3.774, 1.203, 21.52], [9.018, 1.811, 19.606], [5.556, 1.66, 19.789], [2.088, 2.59, 21.605], [5.549, 4.609, 22.764], [6.557, 3.927, 17.958], [0.278, 0.298, 23.294], [5.529, 7.128, 22.064], [3.788, 6.781, 24.008], [5.208, 9.814, 15.78], [0.284, 9.218, 24.595], [2.276, 10.408, 15.457], [8.863, 10.232, 16.603], [7.278, 9.221, 24.596], [1.162, 3.35, 18.2], [2.048, 4.606, 22.766], [0.289, 6.777, 24.014], [7.282, 3.667, 21.206], [7.303, 5.592, 22.267], [0.36, 3.749, 20.925], [5.264, 4.788, 14.556], [9.084, 7.07, 18.179], [5.537, 9.701, 22.735], [7.387, 4.855, 14.326], [8.038, 8.48, 16.186], [7.404, 5.69, 18.41], [9.138, 7.956, 20.054], [5.523, 2.693, 21.632], [2.034, 8.031, 23.876], [2.148, 3.307, 14.999], [1.875, 5.87, 18.749], [0.171, 1.216, 21.493], [9.041, 7.125, 22.069], [9.032, 9.696, 22.75], [2.115, 7.568, 19.967], [2.151, 5.33, 13.552], [3.616, 9.008, 20.346], [0.173, 6.36, 20.378], [6.184, 1.134, 15.005], [8.298, 0.685, 15.058], [5.95, 7.698, 15.924], [10.334, 8.262, 14.887], [3.399, 9.532, 16.408], [9.424, 5.395, 14.63], [7.32, 8.88, 20.515], [0.824, 5.893, 16.233], [0.558, 4.48, 15.025], [0.015, 0.754, 17.402], [8.588, 2.791, 17.356], [0.466, 4.628, 19.124], [10.265, 3.198, 15.882], [3.351, 0.468, 17.682], [9.193, 4.539, 18.533], [3.733, 7.667, 15.757], [5.392, 3.944, 16.436], [1.888, 1.813, 16.638], [8.96, 9.745, 18.859]]}, "structure_after_r2SCAN": {"cell_angstrom": [10.5, 10.5, 30.0], "elements": "Si O Si O O O O Si Si Si O Si Si O O O O O Si O O O Si Si O O Si O O Si Si O Si O O O O O Si O O Si O O O O O Si Si O O O O Si Si O O O O O O Si Si O O O O Si O Si O O O Hf Hf O Hf Hf O Hf Hf O O O O O O O O O Hf Hf Hf O O O O O O O Hf Hf Hf Hf O O O O Hf O O O Hf O O Hf O O O O O Hf O O O O O Hf O O O O Hf O Hf Hf Hf Hf O O O O O Hf O O O Dy O Dy O Ti O O O Ti O Dy Ti O O O O Ti Dy O", "tags": "1111100100001101100111010101011000010011100001010010110000011100101110112221112112112111112221111212111212121111121222121121221211121111121112211111111111111111111111", "positions_angstrom": [[6.421, 7.101, 9.866], [10.264, 9.942, 12.692], [1.88, 6.26, 12.163], [3.222, 0.722, 12.243], [7.257, 0.433, 10.157], [4.228, 0.771, 6.351], [3.615, 0.023, 8.706], [0.147, 5.103, 9.967], [8.544, 1.323, 6.467], [1.654, 8.799, 6.972], [7.317, 7.693, 6.449], [6.32, 3.353, 6.504], [7.85, 7.507, 12.431], [7.071, 3.205, 10.291], [10.498, 6.438, 8.893], [7.244, 6.652, 11.185], [9.38, 4.154, 10.269], [3.289, 8.769, 6.802], [4.272, 9.977, 7.321], [6.221, 8.695, 10.037], [0.664, 1.75, 12.293], [9.441, 7.43, 12.586], [1.027, 1.058, 6.183], [5.693, 2.947, 9.555], [3.034, 5.487, 8.368], [4.913, 1.778, 10.385], [7.544, 6.204, 7.091], [1.486, 7.788, 12.609], [8.376, 9.32, 8.332], [4.707, 1.284, 11.919], [8.347, 3.341, 11.224], [3.107, 3.1, 7.478], [0.102, 6.146, 7.313], [7.594, 2.522, 5.919], [7.888, 10.376, 6.052], [8.758, 1.869, 11.828], [9.104, 5.886, 6.784], [1.35, 9.315, 8.513], [2.133, 1.774, 11.657], [9.81, 0.155, 10.26], [0.592, 5.654, 11.404], [2.081, 4.222, 8.013], [1.308, 1.248, 7.788], [0.946, 4.78, 7.005], [2.177, 1.953, 5.404], [2.841, 3.195, 11.942], [8.712, 1.345, 8.112], [6.646, 9.794, 11.114], [7.343, 9.203, 7.052], [6.665, 4.953, 6.511], [5.139, 2.305, 13.112], [1.139, 9.95, 5.924], [5.617, 10.465, 12.144], [3.876, 5.582, 9.747], [8.544, 0.18, 9.236], [5.803, 9.532, 7.443], [6.145, 2.661, 7.982], [0.892, 7.412, 6.663], [7.179, 6.339, 8.67], [7.943, 4.196, 12.506], [1.254, 4.016, 9.402], [9.963, 0.762, 11.794], [2.012, 0.276, 8.9], [4.918, 3.121, 5.666], [3.101, 6.012, 11.115], [10.025, 1.533, 5.822], [1.845, 1.162, 10.196], [10.585, 8.432, 13.188], [4.734, 4.221, 9.819], [3.613, 2.255, 6.177], [4.89, 6.785, 9.597], [7.627, 9.087, 12.17], [2.125, 9.75, 22.467], [9.131, 8.079, 23.597], [0.392, 5.642, 21.989], [0.589, 9.062, 19.858], [9.077, 2.701, 21.352], [9.429, 6.951, 15.909], [9.14, 4.653, 22.494], [2.702, 6.485, 16.698], [5.555, 7.96, 19.79], [7.382, 6.834, 23.725], [7.078, 6.95, 13.741], [7.482, 1.18, 21.194], [5.629, 1.687, 23.172], [5.641, 9.76, 18.712], [7.431, 6.374, 20.063], [2.592, 8.262, 17.671], [7.192, 3.255, 15.39], [2.082, 1.383, 19.467], [3.872, 0.351, 23.004], [7.373, 0.351, 23.016], [5.628, 8.087, 23.591], [6.002, 7.143, 17.946], [3.864, 3.72, 20.907], [7.585, 5.923, 16.104], [4.13, 5.122, 16.782], [3.883, 9.273, 24.307], [7.506, 0.868, 17.21], [9.132, 1.683, 23.187], [0.218, 0.53, 19.225], [3.694, 3.796, 13.695], [4.022, 0.425, 19.309], [3.892, 5.646, 21.987], [3.976, 6.511, 20.085], [2.13, 1.687, 23.169], [4.545, 2.538, 15.77], [2.12, 7.18, 21.79], [7.282, 0.313, 19.257], [3.852, 1.26, 21.241], [9.093, 1.864, 19.328], [5.641, 1.7, 19.511], [2.185, 2.648, 21.329], [5.642, 4.66, 22.484], [6.626, 3.958, 17.801], [0.37, 0.349, 23.014], [5.622, 7.179, 21.785], [3.881, 6.832, 23.728], [5.276, 9.819, 15.558], [0.377, 9.269, 24.316], [2.334, 10.424, 15.208], [8.979, 10.248, 16.323], [7.371, 9.272, 24.316], [1.22, 3.397, 17.921], [2.141, 4.657, 22.486], [0.382, 6.828, 23.734], [7.375, 3.727, 20.919], [7.396, 5.643, 21.987], [0.447, 3.804, 20.646], [5.337, 4.836, 14.441], [9.173, 7.121, 17.952], [5.63, 9.752, 22.455], [7.443, 4.88, 14.219], [8.105, 8.511, 15.956], [7.487, 5.714, 18.196], [9.234, 8.019, 19.803], [5.619, 2.742, 21.354], [2.127, 8.082, 23.596], [2.186, 3.309, 14.825], [1.985, 5.902, 18.511], [0.264, 1.273, 21.211], [9.134, 7.176, 21.789], [9.125, 9.746, 22.47], [2.207, 7.615, 19.707], [2.245, 5.406, 13.504], [3.692, 9.059, 20.079], [0.259, 6.418, 20.105], [6.277, 1.162, 14.912], [8.385, 0.684, 14.788], [6.018, 7.718, 15.716], [10.471, 8.355, 14.819], [3.465, 9.534, 16.143], [9.486, 5.431, 14.445], [7.412, 8.945, 20.252], [0.85, 5.875, 16.064], [0.589, 4.473, 14.831], [0.094, 0.813, 17.153], [8.697, 2.797, 17.161], [0.554, 4.686, 18.852], [10.281, 3.18, 15.629], [3.446, 0.458, 17.417], [9.273, 4.591, 18.269], [3.796, 7.676, 15.505], [5.437, 3.972, 16.316], [1.985, 1.811, 16.446], [9.057, 9.797, 18.599]]}, "notes_on_the_results": {"known_limit": "Where our DFT code holds a lanthanide's 4f shell in the core, it uses pslibrary's PAW files with an added f projector. That projector was set by agreement with VASP, so a repeat in VASP isn't wholly independent. "}, "run_times": ["melt and quench of 2 cells with the learned potential PET-MAD, 64 runs (166 atoms): 2,446 to 5,198 s each on 4 vCPUs (AMD EPYC, Intel Xeon).", "r²SCAN relaxation in our DFT code, 127 runs (166 atoms): 114 to 1,018 s each on 16 vCPUs (AMD EPYC, Intel Xeon).", "HSE06 single point in our DFT code, 4 runs (166 atoms): 541 to 1,932 s each on 16 vCPUs (AMD EPYC, Intel Xeon)."]}